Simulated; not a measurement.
{"formula": "Y5Si2Sb2", "space_group": "Cmce", "property": "relaxed structure and formation energy", "method": {"name": "r²SCAN+rVV10", "program": "dft"}, "notes": ["A learned potential took the relaxation's first steps, and DFT finished it. No distortion of lower symmetry was looked for, except any that an order of spins or orbitals brings, so the crystal may be unstable against one.", "The values with spin–orbit coupling rest on a further run, with no atom moved. All the others leave it out.", "The hull is built from a list of measured and predicted phases of these elements, in the same method. Most of those were relaxed by a learned potential and then loosely by DFT, which in a few left the potential's cell as it was.", "In our tests the cohesive energies of 22 transition metals missed by 0.4 eV per atom on average, and a compound carries its elements' errors in proportion.", "The states at the Fermi level are averaged over about 0.1 eV.", "A label such as Y1 counts that element's sites, in the structure's order.", "Our list of phases has no other structure of this formula, so none was compared.", "The relaxed crystal is itself among the listed phases, one from the Materials Project."], "structure": {"cell": {"a": 15.071, "b": 7.841, "c": 7.862}, "sites": [["Y", "4a", 0, 0, 0], ["Y", "16g", 0.1265, 0.1662, 0.3344], ["Si", "8f", 0, 0.1325, 0.6314], ["Sb", "8d", 0.2053, 0, 0]], "relaxed_in": "r²SCAN+rVV10", "before_relaxation": {"source": "a calculated one from the Materials Project", "space_group": "Cmce", "cell": {"a": 15.129, "b": 7.88, "c": 7.894}, "sites": [["Y", "4a", 0, 0, 0], ["Y", "16g", 0.1259, 0.1645, 0.3356], ["Si", "8f", 0, 0.1343, 0.6329], ["Sb", "8d", 0.2048, 0, 0]]}}, "values": {"formation_energy_eV_per_atom": -1.093, "energy_above_hull_meV_per_atom": 0, "cohesive_energy_eV_per_atom": 5.2, "band_gap_eV": 0.0, "states_at_fermi_level_per_eV_per_atom": 0.7, "unenhanced_sommerfeld_coefficient_mJ_per_K2_per_mol_of_atoms": 1.65, "density_g_per_cm3": 5.32, "volume_Å3_per_atom": 25.8, "magnetic_order": "none", "formation_energy_with_spin_orbit_eV_per_atom": -1.094, "band_gap_with_spin_orbit_eV": 0.0, "states_at_fermi_level_with_spin_orbit_per_eV_per_atom": 0.7, "dimensions_of_bonding": 3, "is_polar": false, "nearest_neighbours_Å": {"Si–Si": 2.93, "Y–Si": 2.94, "Y–Sb": 3.09}, "neighbours": {"Y1": "4 Si (2 at 3.06 and 2 at 3.08 Å), 2 Sb at 3.09 Å and 8 Y (4 at 3.49 and 4 at 3.50 Å)", "Y2": "3 Si (1 at 2.94 and 2 at 3.03 Å), 3 Sb (1 at 3.13, 1 at 3.15 and 1 at 3.17 Å) and 3 Y (1 at 3.49, 1 at 3.50 and 1 at 3.68 Å)", "Si": "1 Si at 2.93 Å and 8 Y at 2.94 to 3.08 Å", "Sb": "7 Y at 3.09 to 3.17 Å"}, "lowest_mixture_of_other_formulas": [{"formula": "YSb", "space_group": "Fm-3m", "share_of_atoms": 0.444, "formation_energy_eV_per_atom": -1.405, "structure_is_from": "the Materials Project"}, {"formula": "Y5Si3", "space_group": "P6_3/mcm", "share_of_atoms": 0.444, "formation_energy_eV_per_atom": -0.801, "structure_is_from": "the Materials Project"}, {"formula": "YSi", "space_group": "Cmcm", "share_of_atoms": 0.111, "formation_energy_eV_per_atom": -0.925, "structure_is_from": "the Materials Project"}], "energy_above_that_mixture_meV_per_atom": -10}, "notes_on_the_results": {"notes": ["The formation energy is relative to hcp Y (ferromagnetic in r²SCAN+rVV10, unlike the real metal; the moments lower that metal by about 40 meV per Y atom), diamond Si and rhombohedral Sb.", "No lower state came from starting with parallel or opposed spins. The first, coarse run had moments, which died in the relaxation."], "on_the_method": {"known_error": "On compounds with a large volume per atom in our tests, it missed measured formation enthalpies by 0.06 eV per atom and volumes by 1.7% on average. Its competing phases and elements may have used any of our builds. Put on one zero, their energies agreed within 0.13 meV per atom in nine of ten, but about one magnetic run in fifty ended in another state."}}, "run_times": {"relaxation_and_ground_state": ["The learned potential PET-MAD, first guess at the structure, which DFT may not use (18 atoms): 12 s on 4 vCPUs (AMD EPYC).", "r²SCAN+rVV10 single point (18 atoms, 3×3×3 k-mesh, spin-polarised): 35 s on 4 vCPUs (AMD EPYC).", "r²SCAN+rVV10 single point, 10 runs (18 atoms): from 8 s (90 k-points, light settings) to 23 s (90 k-points, spin-polarised, light settings) on 16 vCPUs (AMD EPYC), summing to 2.5 min.", "r²SCAN+rVV10 relaxation, 2 runs (18 atoms, 90 k-points, spin-polarised, 5 steps): 35 to 36 s each on 16 vCPUs (AMD EPYC).", "r²SCAN+rVV10 single point with band energies (18 atoms, 90 k-points, bands at 122 k-points): 26 s on 16 vCPUs (AMD EPYC).", "r²SCAN+rVV10 single point with density of states (18 atoms, 48 k-points, 384-point k-mesh for the density of states): 15 s on 16 vCPUs (AMD EPYC).", "r²SCAN+rVV10+SOC single point with density of states (18 atoms, 48 k-points, 384-point k-mesh for the density of states): 30 s on 16 vCPUs (AMD EPYC).", "Together these used 81 vCPU-minutes."]}}